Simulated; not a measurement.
{"formula": "YBiNi2O6", "space_group": "R3", "property": "phonon spectrum", "method": {"name": "harmonic phonons by finite displacements in r²SCAN+U", "program": "The DFT code for the forces and phonopy 4.13 for the interpolation, with our own scripts for the force constants and sums", "known_error": "In our tests of r²SCAN on magnetic insulators, mostly with a U, the highest optical frequency at Γ, without any longitudinal shift, was typically 1% from the measured one and at worst 35% (17 crystals), and the entropy, which lacks the spins' part, up to 22% too low (4)."}, "notes": ["The force constants are from frozen waves at 4 distinct wavevectors, on a superlattice that is at least 10 Å across.", "The LO–TO splitting is from Born charges and ε∞ found by perturbation theory with PBEsol+U, on the crystal as relaxed in PBEsol+U, with a U of 6.2 eV on Ni, so the longitudinal modes and the highest frequency are less sure than the rest.", "The optical frequencies at Γ are without the shift of the longitudinal modes.", "The sums over the modes are given whether or not the crystal survives to each temperature, and leave out anharmonicity, thermal expansion and the spins' part.", "The forces are those of its calculated ferrimagnetic order at 0 K.", "An instability between the calculated wavevectors could be missed, as could a weak one to a uniform strain.", "The Debye temperature is that of a Debye spectrum with the same mean frequency, and can lie far from the usual one, which rests on the sound waves.", "The dispersion's lines are in the reciprocal axes of the conventional cell, and run from Γ up to the wave that doubles the primitive cell. A point with * is interpolated, which is least sure for the lowest branches, and can make a real mode imaginary. At ζ = 0 the longitudinal modes have their shift for that direction.", "Wavevectors q are in the reciprocal axes of the conventional cell.", "The vibrations are calculated without spin–orbit coupling, which can shift them with such heavy atoms.", "The remaining notes are on the crystal's structure and ground state.", "In our tests on oxides of divalent Mn or Ni, the gap in r²SCAN with a U was mostly too narrow, by up to 1.8 eV.", "r²SCAN+U can choose the wrong magnetic order, or give one to a crystal that really has none."], "structure": {"cell": {"a": 5.374, "c": 14.348}, "sites": [["Y", "3a", 0, 0, 0], ["Bi", "3a", 0, 0, 0.4895], ["Ni", "3a", 0, 0, 0.2853], ["Ni", "3a", 0, 0, 0.7881], ["O", "9b", 0.0151, 0.3148, 0.8824], ["O", "9b", 0.0247, 0.6285, 0.0532]], "relaxed_in": "r²SCAN+U (U = 2.4 eV on Ni)", "starting_structure": "a calculated one from the Alexandria database"}, "values": {"has_imaginary_modes": false, "highest_frequency_cm-1": 611, "optical_frequencies_at_gamma_cm-1": [151, 174, 174, 185, 204, 204, 248, 248, 258, 278, 278, 295, 323, 323, 365, 382, 382, 422, 428, 428, 475, 500, 500, 548, 558, 558, 600], "highest_longitudinal_frequency_at_gamma_cm-1": 607, "frequencies_at_zone_boundary_cm-1": {"q = (1/2, 0, 1/2)": [83, 98, 113, 115, 139, 146, 199, 203, 223, 224, 236, 244, 276, 280, 305, 324, 351, 373, 379, 404, 410, 445, 448, 476, 507, 530, 540, 568, 595, 609], "q = (0, 1/2, 1)": [84, 86, 104, 126, 133, 157, 181, 189, 204, 217, 250, 259, 288, 298, 306, 332, 338, 354, 385, 414, 422, 436, 458, 494, 513, 518, 536, 557, 593, 607], "q = (0, 0, 3/2)": [95, 95, 112, 126, 126, 144, 200, 220, 220, 227, 241, 241, 295, 295, 322, 322, 330, 361, 383, 383, 428, 428, 466, 509, 509, 537, 547, 547, 580, 611]}, "dispersion_cm-1": {"(ζ, 0, 0)": {"ζ = 0": [0, 0, 0, 151, 174, 177, 185, 204, 210, 248, 248, 258, 278, 279, 295, 323, 338, 365, 382, 400, 422, 428, 475, 488, 500, 529, 548, 558, 597, 600], "ζ = 3/4*": [78, 85, 111, 130, 144, 149, 186, 200, 215, 233, 241, 252, 285, 295, 308, 321, 343, 358, 382, 402, 425, 436, 459, 493, 506, 529, 542, 557, 589, 609], "ζ = 3/2": [84, 86, 104, 126, 133, 157, 181, 189, 204, 217, 250, 259, 288, 298, 306, 332, 338, 354, 385, 414, 422, 436, 458, 494, 513, 518, 536, 557, 593, 607]}, "(ζ, ζ, 0)": {"ζ = 0": [0, 0, 0, 151, 174, 177, 185, 204, 210, 248, 248, 258, 278, 279, 295, 323, 338, 365, 382, 400, 422, 428, 475, 488, 500, 529, 548, 558, 597, 600], "ζ = 1/3*": [90, 97, 107, 118, 127, 144, 179, 205, 217, 233, 238, 250, 281, 290, 303, 329, 346, 372, 381, 407, 418, 435, 451, 481, 508, 519, 549, 561, 594, 608], "ζ = 1/2": [84, 86, 104, 126, 133, 157, 181, 189, 204, 217, 250, 259, 288, 298, 306, 332, 338, 354, 385, 414, 422, 436, 458, 494, 513, 518, 536, 557, 593, 607]}, "(0, 0, ζ)": {"ζ = 0": [0, 0, 0, 151, 174, 174, 199, 204, 204, 248, 248, 269, 278, 278, 323, 323, 333, 365, 382, 382, 428, 428, 444, 500, 500, 540, 558, 558, 580, 607], "ζ = 3/4*": [57, 61, 86, 146, 150, 156, 192, 208, 214, 244, 249, 251, 282, 292, 313, 332, 332, 364, 375, 387, 426, 430, 455, 500, 509, 538, 549, 556, 580, 609], "ζ = 3/2": [95, 95, 112, 126, 126, 144, 200, 220, 220, 227, 241, 241, 295, 295, 322, 322, 330, 361, 383, 383, 428, 428, 466, 509, 509, 537, 547, 547, 580, 611]}}, "density_of_states": {"bin_width_cm-1": 40, "percent_of_modes": [0, 2, 8, 9, 6, 8, 7, 9, 8, 6, 9, 4, 6, 8, 5, 3]}, "mean_frequency_cm-1": 328, "mean_frequency_by_element_cm-1": {"Y": 179, "Bi": 156, "Ni": 220, "O": 417}, "debye_temperature_of_the_mean_frequency_K": 629, "widest_gap_cm-1": 12, "branch_groups": [{"branches": 12, "range_cm-1": [0, 269], "kinetic_energy_percent": {"Ni": 43, "Bi": 22, "Y": 22, "O": 14}}, {"branches": 16, "range_cm-1": [276, 568], "kinetic_energy_percent": {"O": 90}}, {"branches": 2, "range_cm-1": [580, 611], "kinetic_energy_percent": {"O": 96}}], "zero_point_energy_meV_per_atom": 61.0, "vibrational_free_energy_meV_per_atom": {"50 K": 61, "100 K": 59, "200 K": 50, "298 K": 34, "600 K": -55, "1000 K": -229}, "vibrational_entropy_J_per_K_mol_atoms": {"50 K": 1.1, "100 K": 4.6, "200 K": 12.8, "298 K": 20.0, "600 K": 35.4, "1000 K": 47.6}, "isochoric_heat_capacity_J_per_K_mol_atoms": {"50 K": 2.7, "100 K": 7.9, "200 K": 15.9, "298 K": 19.9, "600 K": 23.5, "1000 K": 24.4}, "isochoric_specific_heat_at_298_K_J_per_g_K": 0.388, "mean_on_site_force_constant_N_per_m": {"Y": 216, "Bi": 436, "Ni": 189, "O": 179}, "rms_displacement_along_one_axis_at_298_K_Å": {"Y": 0.072, "Bi": 0.059, "Ni": 0.069, "O": 0.078}, "rms_displacement_along_one_axis_at_0_K_Å": {"Y": 0.036, "Bi": 0.026, "Ni": 0.039, "O": 0.055}, "rms_displacement_by_axis_at_298_K_Å": {"Y": {"c": 0.075, "perpendicular to c": 0.07}, "Bi": {"c": 0.062, "perpendicular to c": 0.057}, "Ni": {"c": 0.072, "perpendicular to c": 0.067}, "O": {"c": 0.082, "perpendicular to c": 0.076}}}, "ground_state": {"method": "r²SCAN+U", "program": "dft", "energy_above_hull_meV_per_atom": 28, "magnetic_order": "ferrimagnetic"}, "notes_on_the_results": {"notes": ["The zone's boundary is listed only where a wave doubles the cell. The softest mode there has 45% of its kinetic energy on Bi, 23% on O, 17% on Ni and 16% on Y. O moves furthest.", "The remaining notes are on the crystal's structure and ground state.", "Its opposed Ni moments are equal, as in an antiferromagnet, and it counts as ferrimagnetic only because no symmetry relates their sites."]}, "run_times": {"this_property": ["r²SCAN+U single point (10 atoms, 6×6×6 k-mesh, spin-polarised): 54 s on 4 vCPUs (AMD EPYC).", "r²SCAN+U single point, 92 runs (spin-polarised): from 11 s (10 atoms, 6×6×6 k-mesh) to 71 s (20 atoms, 108 k-points) on 16 vCPUs (AMD EPYC), summing to 49 min.", "PBEsol+U single point, 2 runs (10 atoms, spin-polarised): 9 s (98 k-points) and 22 s (7×7×7 k-mesh) on 4 vCPUs (AMD EPYC).", "PBEsol+U relaxation (10 atoms, 98 k-points, spin-polarised, 6 steps): 18 s on 4 vCPUs (AMD EPYC).", "PBEsol+U single point with band energies (10 atoms, 7×7×7 k-mesh, bands at 92 k-points, spin-polarised): 13 s on 16 vCPUs (AMD EPYC).", "PBEsol+U single point with band energies, 2 runs (10 atoms, 7×7×7 k-mesh, spin-polarised): 26 s (bands at 18 k-points) and 26 s (bands at 15 k-points) on 4 vCPUs (AMD EPYC).", "PBEsol+U DFPT permittivity and Born charges with their ground state (10 atoms, 6×6×6 k-mesh, further k-points of its own for the field's response, spin-polarised): 40 s on 16 vCPUs (AMD EPYC).", "phonopy, phonon spectrum and thermal properties from given force constants (10 atoms): 5 s on 4 vCPUs (AMD EPYC).", "phonopy, phonon density of states from given force constants (10 atoms): 3 s on 4 vCPUs (AMD EPYC).", "phonopy, phonon dispersion from given force constants (10 atoms): 1 s on 4 vCPUs (AMD EPYC).", "Together these used 13 vCPU-hours."]}}